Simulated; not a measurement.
{"formula": "ScNi3", "space_group": "P6_3/mmc", "property": "electric field gradients and quadrupole couplings", "method": {"name": "r²SCAN", "program": "our DFT code", "known_error": "In our tests on 74 crystals, none a known magnet or with a U, 83 quadrupole couplings lay typically 10% from the measured ones, but small ones can be far off, and in four salts with nearly degenerate d orbitals Fe's Mössbauer splittings were mostly 1.6 to 3 times too large."}, "notes": ["The gradients are for atoms at rest. Vzz is the tensor's principal value of largest size. A coupling is the size of eQVzz/h, for the isotope's tabulated quadrupole moment Q (Stone, IAEA, INDC(NDS)-0833, 2021).", "The gradient at Ni is less sure than the known error says. In our repeats of gradients over 0.3 × 10²¹ V/m² that passed our other checks, our DFT code's and VASP's sizes differed by over a quarter at 17 of 48 sites of Ni and 12 of 44 of Ir, against 4% of all others.", "The gradients are those of the magnetic state, whose order, uneven filling of the orbitals or slight distortion can give a site a gradient or an asymmetry that the structure's symmetry forbids. Where it makes a site's atoms differ, the largest is given. An NQR line leaves out the hyperfine field of that order, which would split it."], "caution": "Some of these results are doubtful; see the notes after them.", "values": {"sites": {"Sc": {"Vzz_1e21_V_per_m2": -0.17, "asymmetry": 0.0, "Vzz_axis": "along c", "isotope": "45Sc", "quadrupole_coupling_size_MHz": 0.921, "highest_NQR_line_MHz": 0.197}, "Ni": {"Vzz_1e21_V_per_m2": 1.33, "asymmetry": 0.93, "isotope": "61Ni", "quadrupole_coupling_size_MHz": 5.19, "highest_NQR_line_MHz": 2.95}}}, "structure": {"cell": {"a": 5.272, "c": 4.173}, "sites": [["Sc", "2c", "1/3", "2/3", 0.25], ["Ni", "6h", 0.8449, 0.6898, 0.25]], "relaxed_in": "r²SCAN", "starting_structure": "a calculated one from the Materials Project"}, "ground_state": {"method": "r²SCAN", "program": "our DFT code", "energy_above_hull_meV_per_atom": 51, "magnetic_order": "ferromagnetic", "kind_of_order_is_decided_in_this_method": false}, "notes_on_the_results": {"notes": ["At Ni, a coarser mesh of k-points may change the gradient by up to a quarter, or by 0.04 × 10²¹ V/m² where it is small.", "Where the asymmetry is near 1, Vzz's sign and axis say little.", "The remaining notes are on the crystal's structure and ground state.", "The crystal lies 51 meV per atom above another structure of this formula, one built by analogy with a form of YNi₃, in space group R-3m.", "The magnetic order is undecided, since the lowest states are too close to rank with confidence. DFT often gives a metal weak moments that the real one lacks, so this one's may not be real."]}, "run_times": {"this_property": ["Our DFT code, r²SCAN single point with electric field gradients, 2 runs (8 atoms, spin-polarised): 50 s (2,160 k-points) and 87 s (5,120 k-points) on 16 vCPUs (Intel Xeon)."]}}